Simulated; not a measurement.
{"formula": "NbVCP", "space_group": "P6_3mc", "property": "relaxed structure and formation energy", "method": {"name": "r²SCAN", "program": "dft", "known_error": "On compounds other than oxides and halides in our tests, it missed measured formation enthalpies by 0.06 eV per atom and volumes by 1.6% on average. Its competing phases and elements may have used any of our builds. Put on one zero, their energies agreed within 0.13 meV per atom in nine of ten, but about one magnetic run in fifty ended in another state."}, "notes": ["A learned potential took the relaxation's first steps, and DFT finished it. No distortion of lower symmetry was looked for, except any that an order of spins or orbitals brings, so the crystal may be unstable against one.", "The hull is built from a list of measured and predicted phases of these elements, in the same method. Most of those were relaxed by a learned potential and then loosely by DFT, which in a few left the potential's cell as it was.", "In our tests the cohesive energies of 22 transition metals missed by 0.4 eV per atom on average, and a compound carries its elements' errors in proportion.", "The states at the Fermi level are averaged over about 0.1 eV.", "Our list of phases has no other structure of this formula, so none was compared."], "values": {"formation_energy_eV_per_atom": -0.808, "energy_above_hull_meV_per_atom": 49, "cohesive_energy_eV_per_atom": 6.33, "band_gap_eV": 0.0, "states_at_fermi_level_per_eV_per_atom": 0.4, "unenhanced_sommerfeld_coefficient_mJ_per_K2_per_mol_of_atoms": 0.94, "density_g_per_cm3": 6.28, "volume_Å3_per_atom": 12.35, "magnetic_order": "none", "dimensions_of_bonding": 3, "is_polar": true, "nearest_neighbours_Å": {"V–C": 2.1, "Nb–C": 2.21, "V–P": 2.44}, "neighbours": {"Nb": "3 C at 2.21 Å, 3 P at 2.55 Å, 4 V (3 at 2.88 and 1 at 3.37 Å) and 6 Nb at 3.20 Å [NbC₃P₃ octahedron, angles 78 to 95°]", "V": "3 C at 2.10 Å, 3 P at 2.44 Å, 4 Nb (3 at 2.88 and 1 at 3.37 Å) and 6 V at 3.20 Å [VC₃P₃ octahedron, angles 82 to 99°]", "C": "3 V at 2.10 Å and 3 Nb at 2.21 Å", "P": "3 V at 2.44 Å and 3 Nb at 2.55 Å"}, "lowest_mixture_of_other_formulas": [{"formula": "NbP", "space_group": "I4_1md", "share_of_atoms": 0.5, "formation_energy_eV_per_atom": -1.107, "structure_is_from": "the Materials Project"}, {"formula": "V6C5", "space_group": "P3_112", "share_of_atoms": 0.458, "formation_energy_eV_per_atom": -0.662, "structure_is_from": "the Materials Project"}, {"formula": "C", "share_of_atoms": 0.042}], "energy_above_that_mixture_meV_per_atom": 49}, "structure": {"cell": {"a": 3.199, "c": 11.154}, "sites": [["Nb", "2b", "1/3", "2/3", 0], ["V", "2b", "1/3", "2/3", 0.3017], ["C", "2a", 0, 0, 0.3906], ["P", "2b", "1/3", "2/3", 0.6582]], "relaxed_in": "r²SCAN", "before_relaxation": {"source": "a calculated one from the Open Quantum Materials Database", "space_group": "P6_3mc", "cell": {"a": 3.201, "c": 11.223}, "sites": [["Nb", "2b", "1/3", "2/3", 0], ["V", "2b", "1/3", "2/3", 0.3016], ["C", "2a", 0, 0, 0.3901], ["P", "2b", "1/3", "2/3", 0.6589]]}}, "notes_on_the_results": {"notes": ["Through its 3 C and 3 P, Nb shares a face with 1 V, edges with 6 Nb and 3 V, and corners with 9 V. Through its 3 C and 3 P, V shares a face with 1 Nb, edges with 3 Nb and 6 V, and corners with 9 Nb.", "The formation energy is relative to bcc Nb, bcc V, graphite and black P (measured enthalpies usually start from red P or else from white P, which lies higher).", "No lower state came from starting with parallel or opposed spins."]}, "run_times": {"relaxation_and_ground_state": ["The learned potential PET-OMat, first guess at the structure, which DFT may not use (8 atoms): 9 s on 4 vCPUs (Intel Xeon).", "r²SCAN single point, 8 runs (8 atoms): from 9 s (484 k-points, light settings) to 17 s (484 k-points, spin-polarised, light settings) on 4 vCPUs (AMD EPYC), summing to 1.8 min.", "r²SCAN single point, 3 runs (16 atoms, spin-polarised, light settings): from 10 s (242 k-points) to 18 s (288 k-points) on 16 vCPUs (AMD EPYC), summing to 46 s.", "r²SCAN relaxation (8 atoms, 576 k-points, 6 steps): 21 s on 4 vCPUs (AMD EPYC).", "r²SCAN single point with band energies (8 atoms, 576 k-points, bands at 204 k-points): 23 s on 4 vCPUs (AMD EPYC).", "Together these used 23 vCPU-minutes."]}}